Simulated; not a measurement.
{"formula": "ZnIn2Te2S2", "space_group": "C2", "property": "refractive index and optical absorption", "method": {"name": "r²SCAN+rVV10 by independent particles, moved to HSE06's gap, without excitons, local fields, phonons or spin–orbit coupling", "program": "dft", "known_error": "In our tests on 54 crystals with direct gaps over 1.2 eV, it missed the refractive index measured below the gap by 3% on average, while Abbe numbers were about a quarter too high, and absorption near the edge was often only half the measured."}, "notes": ["If p, d or f levels of Te form a band edge, spin–orbit coupling mixes them, which can shrink the spread between polarisations.", "The onsets share the error of HSE06's gap. In our tests on 150 semiconductors to which it gave 1 to 4 eV, HSE06 missed the measured gap by 0.3 eV on average, and was up to about 1 eV too narrow in ionic ones.", "The remaining notes are on the crystal's structure and ground state.", "Without spin–orbit coupling, a narrow gap in r²SCAN+rVV10 of a compound of Sb, Te, Hg or Tl can be too wide as well as too narrow."], "caution": "Some of these results are doubtful; see the notes after them.", "values": {"refractive_index_at_long_wavelengths": 2.69, "electronic_permittivity": 7.22, "refractive_index_at_589_nm": 3.09, "refractive_index_at_589_nm_by_polarisation": {"along b": 2.99, "at 29° from c": 3.06, "at 15° from a": 3.21}, "birefringence_at_long_wavelengths": 0.186, "birefringence_at_589_nm": 0.22, "abbe_number": null, "onset_of_direct_absorption_at_1_per_μm_eV": 1.88, "onset_above_band_gap_eV": 0.37, "onset_of_direct_absorption_at_10_per_μm_eV": 2.71, "direct_absorption_at_589_nm_per_μm": 2.2, "efficiency_of_an_ideal_solar_cell_0.5_μm_thick_by_direct_absorption_percent": 23.4}, "structure": {"cell": {"a": 8.179, "b": 11.522, "c": 5.893, "beta": 133.61}, "sites": [["Zn", "2a", 0, 0, 0], ["In", "2a", 0, 0.5071, 0], ["In", "2b", 0, 0.7756, 0.5], ["Te", "4c", 0.204, 0.1469, 0.4742], ["S", "4c", 0.2437, 0.8869, 0.004]], "relaxed_in": "r²SCAN+rVV10", "starting_structure": "a calculated one from the Open Quantum Materials Database"}, "ground_state": {"method": "r²SCAN+rVV10", "program": "dft", "energy_above_hull_meV_per_atom": 64, "magnetic_order": "none"}, "notes_on_the_results": {"notes": ["Every transition is moved up by 0.43 eV, which makes the least direct gap 1.51 eV, as in HSE06. That is also its band gap.", "The transition across r²SCAN+rVV10's least direct gap, at Γ, is allowed: its Kane energy 2|p|²/m is 1.50 eV, as a mean over polarisations.", "Direct absorption that is under 1 per μm, but can still matter in a thick piece, begins at the least direct gap of 1.51 eV.", "Some polarisation reaches 1 per μm at 1.55 eV, and at 2.08 eV all of them do, a spread of 0.53 eV. The first polarisation lies at 12° from a and the last along b, 90° apart.", "Up to 9 eV, the mean ε₂, smoothed by 0.1 eV, has a peak of 11 at 5.4 eV.", "Light of 589 nm lies above the direct gap, so the index there is the real part of a complex one, which we haven't tested and which can change fast with the wavelength. The mean index rises by 0.2821 from 656 to 486 nm, for an Abbe number of 7.4, which doesn't count, since the crystal absorbs at or near those wavelengths.", "Sunlight (AM1.5G) offers 28.6 mA/cm² above the band gap of 1.51 eV, of which a film 500 nm thick on a mirror, with no reflection at its front, absorbs 21.1. With only the radiative loss of a perfect absorber with that gap, a film's efficiency would be 23.4%.", "Spin–orbit coupling, which is left out, narrows the least direct gap by 0.09 eV, and may move the onsets by as much."]}, "run_times": {"this_property": ["HSE06 single point with band energies (7 atoms, 75 k-points, bands at 5 k-points): 21 s on 16 vCPUs (AMD EPYC).", "r²SCAN+rVV10 single point with independent-particle optics (7 atoms, 90 k-points, 78 bands, k·p interpolation between the k-points): 50 s on 4 vCPUs (AMD EPYC).", "r²SCAN+rVV10 single point with independent-particle optics (7 atoms, 90 k-points, 1 k-point for the optics, 12 empty bands): 38 s on 4 vCPUs (AMD EPYC).", "Together these used 11 vCPU-minutes."]}}